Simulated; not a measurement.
{"formula": "SiC", "space_group": "P6_3mc", "property": "a calculation that gave no result", "of": {"calculation": "a search for hops in a learned potential", "settings": {"ion": "C", "by": "interstitial"}}, "method": {"name": "a search for hops in a learned potential, for the crystal as relaxed in r²SCAN", "program": "UPET 0.3.1, and the DFT code"}, "notes": ["The remaining notes are on the crystal's structure and ground state.", "The gap in r²SCAN is typically 20 to 30% too narrow, by our tests."], "caution": "The crystal's structure or ground state is in some doubt; see the notes after the results.", "structure": {"cell": {"a": 3.079, "c": 15.106}, "sites": [["Si", "2a", 0, 0, 0], ["Si", "2b", "1/3", "2/3", 0.1668], ["Si", "2b", "1/3", "2/3", 0.8333], ["C", "2a", 0, 0, 0.3746], ["C", "2b", "1/3", "2/3", 0.0418], ["C", "2b", "1/3", "2/3", 0.7083]], "relaxed_in": "r²SCAN", "starting_structure": "a measured one from the Crystallography Open Database"}, "ground_state": {"method": "r²SCAN", "program": "dft", "energy_above_hull_meV_per_atom": 0, "magnetic_order": "none"}, "notes_on_the_results": {"notes": ["No barrier is given for interstitial C, since the search in the learned potential failed to reach the saddle of a hop that may decide the barrier, and a second search, in PET-OMat, gave no sound path either. So DFT had no sound path to calculate. The search ran in the learned potential PET-MAD, in a supercell of 108 atoms that repeats every 9.2 Å, with the crystal's lattice held. The interstitial and its saddles were then relaxed again in a cell of 324 atoms (16.0 Å), whose energies are given. The potential has no notion of charge. The interstitial can rest in several forms. Form A is at (0.47, 0.24, 0.18), with 2 Si at 1.82 Å and 1 C at 1.28 Å. Form B, which is 0.03 eV higher, is at (0.11, 0.21, 0.35), with 2 Si at 1.82 Å and 1 C at 1.29 Å. Form C, which is 0.07 eV higher, is at (0.24, 0.48, 0.07), with 2 Si at 1.82 Å and 1 C at 1.28 Å. Form D, which is 0.07 eV higher, is at (0.13, 0.57, 0.02), with 2 Si at 1.82 Å and 1 C at 1.28 Å. Energies are counted from the interstitial's lowest form. The interstitial's lowest hops are one from form B to form B, of 0.69 Å, with its saddle at 0.76 eV; one from form A to form A, of 0.64 Å, at 0.92 eV (1.13 in the smaller cell); one from form A to form D, of 2.66 Å, at 0.95 eV (2.00 in the smaller cell); one from form D to form D, of 0.65 Å, at 1.00 eV; one from form C to form C, of 0.64 Å, at 1.02 eV. Of 40 candidate hops, 7 were followed to a saddle, and 1 of those proved to be several hops in a row. As the potential relaxes them, without DFT, the hops that it followed to a saddle cross the crystal in the ab plane at 0.95 eV, which fails a check and may be far off. That figure doesn't count as a value. Halfway along, and roughly relaxed by the potential in the smaller cell, one hop whose saddle wasn't reached lies at 2.12 eV. The search broke down there, so that is no result. Every barrier, place, length and energy here, but the perfect crystal's, comes from structures that the learned potential relaxed and DFT didn't. Fixed settings of the search for hops, unless a run says otherwise: BFGS relaxes the defect's forms to 0.015 eV/Å or for 150 steps, whichever comes first. A band starts with 5 to 9 images between its ends, and has springs of 1 eV/Å² and the improved tangent. FIRE moves it to 0.3 eV/Å or for 25 steps, and then, with its top image climbing and looser limits for the others, to 0.04 eV/Å or for 80 steps. A band that passes a resting place is split there. A top image that hasn't settled is then moved on its own, by BFGS. A hop is given up if its ends relax to other places, if over 0.12 eV/Å is left on its top image, or if an atom jumps over 2.2 Å between images. In a larger cell BFGS relaxes each form and saddle to 0.01 eV/Å or for 110 steps, with a saddle kept from moving along its band. Any band still running 120 minutes into the search is stopped, and so is any relaxation at 180 minutes. Within one search, any second potential only recalculates the energies, with no atom moved, and its figures aren't given here.", "The remaining notes are on the crystal's structure and ground state.", "One structure of this formula that might lie lower, SiC (a second form in space group R3m, with 98 atoms in its primitive cell), went uncalculated, so the energy above the hull may be too low."]}, "run_times": {"this_calculation": ["The learned potential PET-MAD, relaxations and nudged elastic bands for an interstitial's hops (109 atoms, at least 7 paths, minima and saddles relaxed again with 325 atoms): 73 min on 16 vCPUs (Intel Xeon).", "The learned potential PET-OMat, relaxations and nudged elastic bands for an interstitial's hops (109 atoms, at least 11 paths, minima and saddles relaxed again with 325 atoms): 81 min on 16 vCPUs (AMD EPYC).", "Together these used 41 vCPU-hours."]}}